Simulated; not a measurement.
{"material": "amorphous Ge₁₃Sb₉Te₇₈", "nominal_atomic_percent": {"Ge": 13.0, "Sb": 9.0, "Te": 78.0}, "how_its_cells_were_made": "A learned potential (a NEP) cooled 6 melts of about 100 atoms (starting temperature 1200 K) at 0.7 K/ps, under 0.3 GPa, and another, PET-MAD, annealed them. VASP, in r²SCAN+rVV10 without spin, then relaxed each glass's atoms and volume at 0 K. The melts were cooled under a load, which was chosen to bring six trial glasses near their measured densities. So fast a quench leaves more disorder than a real glass has, and the composition may really crystallise or unmix.", "cell": "Number 5 of 6. One cell's values scatter about the glass's.", "atoms_in_the_cell": {"Ge": 13, "Sb": 8, "Te": 76}, "structure": {"method": "A learned potential's quench, last relaxed in r²SCAN+rVV10 by our DFT code.", "cubic_cell_side_angstrom": 15.125, "positions_angstrom": {"Ge": [[2.41, 13.18, 4.56], [1.54, 12.05, 1.38], [3.55, 6.57, 5.41], [14.36, 6.61, 12.95], [7.24, 3.02, 5.21], [10.63, 11.93, 6.54], [7.0, 3.35, 13.07], [13.26, 10.22, 9.42], [2.39, 1.17, 6.97], [14.05, 4.12, 9.91], [9.81, 0.75, 14.28], [11.27, 0.26, 7.18], [11.01, 3.85, 7.79]], "Sb": [[12.27, 7.8, 3.29], [14.86, 10.45, 5.03], [6.28, 11.17, 2.89], [14.66, 5.19, 4.07], [14.32, 13.92, 13.03], [7.68, 2.5, 8.99], [10.68, 11.98, 13.71], [9.44, 4.31, 1.99]], "Te": [[4.13, 12.18, 8.67], [2.7, 14.41, 2.27], [9.6, 6.38, 11.57], [8.24, 11.06, 5.88], [7.11, 10.55, 10.35], [4.15, 14.16, 6.37], [3.34, 2.94, 5.06], [7.26, 12.5, 12.44], [9.55, 3.28, 13.69], [12.6, 5.79, 8.48], [3.17, 7.57, 14.01], [2.54, 10.69, 3.69], [12.34, 9.96, 6.81], [3.81, 7.85, 9.98], [6.73, 4.53, 10.8], [13.29, 4.15, 12.38], [11.61, 8.12, 12.49], [14.91, 13.31, 5.19], [7.6, 14.65, 15.07], [4.81, 12.47, 0.78], [6.48, 4.92, 3.24], [10.88, 10.21, 10.8], [13.92, 1.6, 9.25], [9.97, 13.1, 1.23], [14.42, 0.59, 0.11], [5.38, 1.13, 4.0], [14.11, 12.47, 2.36], [7.38, 13.44, 4.04], [8.58, 0.58, 6.51], [11.04, 14.48, 12.4], [11.48, 0.41, 1.15], [9.16, 1.99, 3.52], [3.65, 2.29, 9.0], [12.34, 4.02, 1.54], [11.54, 13.73, 4.96], [1.05, 10.6, 11.86], [7.92, 7.52, 4.57], [5.58, 5.01, 14.57], [5.69, 1.17, 13.48], [4.92, 8.77, 5.98], [6.07, 7.88, 8.36], [11.96, 2.57, 5.63], [8.97, 8.41, 6.94], [0.86, 6.69, 2.04], [1.02, 6.51, 6.14], [7.46, 6.92, 0.15], [8.55, 10.21, 1.18], [15.08, 7.46, 10.44], [10.27, 5.97, 4.28], [6.26, 10.54, 14.32], [0.74, 1.54, 11.76], [10.96, 10.18, 2.93], [12.52, 6.62, 0.69], [2.8, 0.12, 10.58], [1.02, 9.77, 7.53], [5.58, 2.8, 1.63], [14.71, 1.96, 6.43], [13.44, 11.6, 14.63], [0.99, 9.21, 14.32], [10.4, 2.22, 9.77], [6.91, 0.03, 10.62], [7.36, 13.85, 8.17], [8.65, 4.76, 7.22], [4.35, 10.39, 11.04], [1.81, 5.26, 13.21], [1.96, 12.97, 13.06], [1.95, 1.43, 14.42], [1.37, 5.12, 9.83], [1.37, 12.28, 8.67], [10.42, 13.07, 8.94], [0.4, 2.54, 3.53], [7.66, 7.99, 12.71], [1.27, 4.0, 0.59], [3.65, 6.34, 2.82], [13.22, 12.94, 9.44], [4.84, 4.67, 6.77]]}}, "density": {"method": "The volume that VASP's r²SCAN+rVV10 gave after the learned potential's quench.", "known_error": "It was about 4% under the measured density in 32 chalcogenide glasses and films.", "g_per_cm3": 5.57}, "thermal_conductivity": {"method": "Calculated by the harmonic theory of Allen and Feldman, in r²SCAN+rVV10 without spin, by our plane-wave PAW DFT code. That relaxed the cell's atoms again at its volume, to 0.003 eV/Å, and found its force constants by perturbation theory, at 300 eV and Γ. They were interpolated to 4×4×4 wavevectors, with the long-ranged forces of the Born charges. A mode's diffusivity sums its couplings to the others by the heat flux, and we gave that sum's delta function a Gaussian's standard deviation of 0.27 meV, which is four spacings of the lower half of the modes. The modes have Bose–Einstein statistics, and the structure is frozen at every temperature. Anharmonicity, the long free paths of sound waves, any electrons' heat and a film's interfaces are left out.", "known_error": "It usually reads low, and it failed its check on changes. For about 35 chalcogenide glasses and films at room temperature, it gave a median of about 0.75 of the measured value, and 0.6 to 1.15 for eight in ten. Most bulk selenides read about 0.7, as did Ge₂Sb₂Te₅, the best-measured film, while one laboratory's films and two Te-rich glasses mostly read high. It followed the changes among bulk Ge–Ga–Se glasses, but among like tellurides it did worse than assuming none. Other temperatures are unchecked, and many such glasses soften or crystallise below 600 K.", "at_300_k_w_per_m_k": 0.135, "along_x_y_and_z_at_300_k_w_per_m_k": [0.134, 0.125, 0.146], "by_temperature_w_per_m_k": {"100 K": 0.127, "150 K": 0.132, "200 K": 0.133, "250 K": 0.134, "300 K": 0.135, "400 K": 0.135, "500 K": 0.135, "600 K": 0.136}}, "dielectric_response": {"method": "Perturbation theory in r²SCAN+rVV10 by our DFT code, on one shifted k-point, with the ions' part from the harmonic modes at Γ. One soft mode can dominate that part in a cell.", "known_error": "These weren't checked against measurements, and defect levels in a quenched cell's gap can inflate them. In 99 chalcogenide cells the electronic constant was a median 6% above that of a method in VASP, and the static one 9%. In this cell, the program warned that the k-points may be too few for this response.", "electronic_dielectric_constant": 19.3, "static_dielectric_constant": 43.3, "mean_born_charges_e": {"Ge": 2.21, "Sb": 3.15, "Te": -0.71}}, "run_times": ["r²SCAN+rVV10 relaxation, perturbation theory with a field and Allen–Feldman sums in our DFT code (97 atoms): 3,000 s on 16 vCPUs (AMD EPYC)."]}